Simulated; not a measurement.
{"formula": "TiO2", "space_group": "Pnma", "property": "effective masses", "method": {"name": "r²SCAN without spin–orbit coupling or phonons, as the bare bands' conductivity masses, averaged over each edge's carriers at 300 K", "program": "The DFT code and BoltzTraP2 26.3.1", "known_error": "We have no test on bands as narrow as its holes', whose masses depend strongly on the functional, and whose real carriers often hop as small polarons, while in our tests the electrons' masses of 12 semiconductors were 8% off HSE06's."}, "notes": ["A carrier's mass is the harmonic mean over directions.", "The distance to the next band is the least at one k-point, among the states within 0.1 eV of the edge.", "Coordinates of k are in the reciprocal axes of the conventional cell.", "The remaining notes are on the crystal's structure and ground state.", "A crystal with this formula and space group has been made, but this one began from another, predicted structure, and needn't have the same arrangement of atoms.", "In a wide-gap oxide of Ti, V, Nb, Ta, Mo or W, the gap in r²SCAN is typically 0 to 15% below the measured edge of absorption, by our tests."], "caution": "The crystal's structure or ground state is in some doubt; see the notes after the results.", "structure": {"cell": {"a": 5.843, "b": 3.721, "c": 9.038}, "sites": [["Ti", "4c", 0.008, 0.25, 0.1356], ["O", "4c", 0.2775, 0.25, 0.2247], ["O", "4c", 0.5355, 0.25, 0.5831]], "relaxed_in": "r²SCAN", "starting_structure": "a calculated one from the Materials Project"}, "values": {"electron_mass_mₑ": 2.5, "electron_masses_by_direction_mₑ": {"along b": 1.5, "along a": 2.0, "along c": 27}, "electron_density_of_states_mass_mₑ": 4.0, "effective_density_of_conduction_states_at_300_K_per_cm3": 2e+20, "conduction_bottom_at": "Γ", "distance_to_the_next_conduction_band_eV": 0.0, "hole_mass_mₑ": 3.3, "hole_masses_by_direction_mₑ": {"along b": 1.9, "along c": 3.9, "along a": 7.8}, "hole_density_of_states_mass_mₑ": 6.2, "effective_density_of_valence_states_at_300_K_per_cm3": 3.9e+20, "valence_top_at": "near k = (0, 0.33, 0)", "distance_to_the_next_valence_band_eV": 0.0}, "measured": ["Measured on TiO2 (anatase, I41/amd): electron mass 1 m_e (smallest effective mass, slightly oxygen-deficient).", "Measured on TiO2 (anatase, I41/amd): electron mass 1 m_e (approximate).", "Measured on TiO2 (anatase, I41/amd): electron mass 1 m_e (single crystal).", "Measured on TiO2 (anatase, I41/amd): hole mass 0.8 m_e (298 K).", "Measured on TiO2 (anatase, I41/amd): hole mass 0.8 m_e."], "ground_state": {"method": "r²SCAN", "program": "dft", "energy_above_hull_meV_per_atom": 67, "magnetic_order": "none"}, "notes_on_the_results": {"notes": ["The remaining notes are on the crystal's structure and ground state.", "The crystal's relaxation moved far from the starting structure.", "The crystal lies 67 meV per atom above another structure of this formula, a measured one (COD 7206075) in space group I4_1/amd."]}, "run_times": {"this_property": ["r²SCAN single point with band energies, 2 runs (12 atoms, 48 k-points): 10 s (bands at 1 k-point) and 14 s (bands at 64 k-points) on 4 vCPUs (Intel Xeon).", "r²SCAN single point with band energies, 4 runs (12 atoms, 48 k-points): from 8 s (bands at 252 k-points) to 11 s (bands at 283 k-points) on 16 vCPUs, summing to 37 s.", "BoltzTraP2, band interpolation and Boltzmann transport (12 atoms, 8 bands, 559 irreducible k-points): 6 s on 4 vCPUs (AMD EPYC).", "Together these used 12 vCPU-minutes."]}}